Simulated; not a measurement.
{"formula": "AlN", "space_group": "P6_3mc", "property": "the optical frequencies, with the atoms that move in each", "method": {"name": "lattice dynamics at Γ, starting from the crystal as relaxed in revPBE+D3", "program": "our DFT code", "run_in": "revPBE+D3", "as_run": ["Our DFT code calculated the vibrations at Γ by perturbation theory in revPBE+D3, for the relaxed crystal."], "in_general": "The harmonic frequencies at the zone centre of the primitive cell are calculated in the ground state's own method and magnetic order, for a metal or an insulator. They leave out the longitudinal shift, anharmonicity and the rest of the zone, so they can't show that a crystal is stable. Against 15 or more crystals' measurements, r²SCAN's and HSE06's highest frequency was typically 2 or 3% off, more if soft. Our DFT code gives the force constants, or VASP the forces on displaced atoms, from which our own scripts take them. The scripts impose the crystal's symmetry and the acoustic sum rule, and find the modes."}, "notes": ["Our DFT code calculated the vibrations at Γ by perturbation theory in revPBE+D3, for the relaxed crystal."], "structure": {"cell": {"a": 3.102, "c": 4.964}, "sites": [["Al", "2b", "1/3", "2/3", 0], ["N", "2b", "1/3", "2/3", 0.382]], "relaxed_in": "revPBE+D3", "starting_structure": "a measured one from the Crystallography Open Database"}, "values": {"lowest_optical_vibration_at_Γ_in_cm⁻¹": 235, "highest_vibration_at_Γ_without_the_longitudinal_shift_in_cm⁻¹": 731}, "notes_on_the_results": {"notes": ["Optical vibrations at Γ in cm⁻¹, each with the element that has the largest share of its kinetic energy: 235 (×2, 71% Al), 552 (100% Al), 621 (66% N), 671 (×2, 71% N), 680 (×2, 66% N), 731 (100% N). In a polar crystal these are the transverse frequencies.", "Each element's frequency in cm⁻¹, if one of its atoms moved in every primitive cell, all in step, with the other atoms held, as a root mean square over sites and directions: Al 427 and N 586. That leaves out the forces between an atom and its own copies, the nearest 3.1 Å away, so an atom that moved alone could be far faster. The root mean square of all the frequencies at Γ, with the three acoustic ones as zero, is 513 cm⁻¹."]}, "run_times": {"this_calculation": ["Our DFT code, revPBE+D3 DFPT Γ-point phonons with their ground state (4 atoms, 320 k-points): 4 s on 4 vCPUs (Intel Xeon)."]}}